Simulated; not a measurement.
{"formula": "PtCuZnAl", "space_group": "F-43m", "property": "plasma frequency and Fermi velocity", "method": {"name": "r²SCAN", "program": "The DFT code and BoltzTraP2 26.3.1", "known_error": "In our tests on 28 metals, its plasma frequencies missed the measured ones by 13% in the median and were mostly too high, most of all in the magnets Fe and FeSn, at 1.7 and 2.6 times the measured."}, "notes": ["BoltzTraP2 interpolated the bands from 145 irreducible k-points. The sums over the Fermi surface are at 300 K, without spin–orbit coupling. The plasma frequency is Drude's, unscreened. All electrons are taken to have one mean free path λ, which isn't calculated. Correlations that make electrons heavier are left out."], "structure": {"cell": {"a": 6.011}, "sites": [["Pt", "4a", 0, 0, 0], ["Cu", "4b", 0.5, 0.5, 0.5], ["Zn", "4c", 0.25, 0.25, 0.25], ["Al", "4d", 0.75, 0.75, 0.75]], "relaxed_in": "r²SCAN", "starting_structure": "a calculated one from the Open Quantum Materials Database"}, "values": {"plasma_frequency_eV": 8.54, "rms_fermi_velocity_1e5_m_per_s": 12.0, "resistivity_times_mean_free_path_1e-16_ohm_m2": 8.19}, "ground_state": {"method": "r²SCAN", "program": "dft", "energy_above_hull_meV_per_atom": 55, "magnetic_order": "none"}, "notes_on_the_results": {"notes": ["On their own k-mesh, these sums have 0.26 states per eV and atom at the Fermi level."]}, "run_times": {"this_property": ["r²SCAN single point with band energies, 3 runs (4 atoms, 9×9×9 k-mesh): from 8 s (bands at 145 k-points) to 13 s (bands at 320 k-points) on 4 vCPUs, summing to 34 s.", "BoltzTraP2, band interpolation and Boltzmann transport, 2 runs (4 atoms, 3 bands): 8 s (56 irreducible k-points) and 8 s (145 irreducible k-points) on 4 vCPUs (AMD EPYC).", "Together these used 3.3 vCPU-minutes."]}}